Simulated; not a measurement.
{"conductor": "Al3Ti (D022)", "grain_boundary": "asymmetric 90° boundary (0 0 -1)/(2 -1 0)", "series": ["Asymmetric high-angle grain boundaries in Al3Ti (D022)"], "method_of_the_energies": "Plane-wave PAW DFT in our DFT code, at 0 K, without vibrations or spin–orbit coupling. The periodic cell has 148 atoms, and two boundaries about 16 Å apart, which an inversion makes alike. r²SCAN relaxed its atoms (to 0.015 eV/Å, on a coarser mesh, and without the program's test for saddles) and its third vector. The energies are single points on a mesh of 28 k-points in the whole zone, in a single layer along the normal, with a Gaussian smearing of 0.15 eV extrapolated to none, and with the search for lower electronic states on. Those in PBEsol and RPBE are on r²SCAN's structures, scaled evenly to each method's own bulk volume. The plane waves fade out smoothly around 450 eV in r²SCAN, 450 eV in PBEsol and 450 eV in RPBE. The boundary's energy is the excess over the perfect crystal, on the same k-points in the plane, so that much of their error cancels.", "method_of_the_resistance": "Landauer transmission at zero bias between two semi-infinite perfect crystals, from plane-wave PAW DFT in our DFT code, in r²SCAN, PBEsol and LAK (the meta-GGA of Lebeda, Aschebrock and Kümmel), all on one structure. The junction's potential comes from a slab of 223 atoms, with about 15 Å or more of each crystal, k-points that span 38 Å or more, a Gaussian smearing of 0.1 eV and no search for lower electronic states. Each crystal's potential comes from a bulk run of its own. The plane waves fade out smoothly around 360 eV in r²SCAN, 330 eV in PBEsol and 570 eV in LAK. The conductance per area, G, is averaged over the electrons' energies at 300 K, with the atoms at rest, and is summed over 74 inequivalent k-points in r²SCAN, on a fixed mesh of 12×12. With G₁ and G₂ the perfect crystals' ballistic conductances, the specific resistance is 1/G − (1/G₁ + 1/G₂)/2, a formula that takes the arriving electrons' directions to be randomised. 1 fΩ m² is 10⁻¹⁵ Ω m². The junction is one boundary of the periodic cell, cut midway to the next on each side, and not relaxed again. The program's second, refined self-consistent run was left out.", "structure_found_by": "Learned potentials only proposed the structures. 4 independent searches, and one more from their best, made 29,574 trials on the learned NEP89 and PET-MAD-XS, many with annealing, that varied the grains' slide and the boundary's number of atoms, and exchanged unlike atoms, at the crystal's own composition. The learned PET-MAD ranked the best, and another learned potential annealed the lowest again. r²SCAN relaxed 16 candidates, and this is the lowest that ended soundly, as the relaxation's mesh ranked them. No larger repeat was tried, and the search kept the boundary to a layer about 10 Å thick.", "tests": "These tests began from our usual meshes, which have a single layer of k-points along the normal. We tested one randomly drawn high-angle boundary in each of nine conductors, in r²SCAN. Grains about 1.7 times as thick changed the energy by at most 3%. Outside MoSi2, they changed the resistance by 4% in Cu and by under 2% in the rest. In six, 18 Å of each crystal in place of 11, and a finer sum over k-points, each changed the resistance by under 1%. MoSi2's changed by 7% with a longer slab and by 2% with a finer sum. Searches twice as long, from other seeds, changed the energy by at most 1.9% for eight boundaries in elemental metals and eight in compounds, but two of their resistances by 5 and 9%. For one boundary each in CoAl, RhAl, IrAl, NiSi and NiSi2, 22 Å of each crystal in place of 15 changed the resistance by at most 0.4%, though a crystal's potential had strayed by up to 0.5 eV. On 15 ordered grain boundaries in 11 conductors, 25 Å of each crystal in the slab changed the resistance by at most 0.5%. As a second code, SIESTA with TBtrans repeated 21 of our smaller general boundaries and faults in PBEsol, on the same structures and by the same formula. Of those, 9 had guests, and all were drawn at random. Our DFT code's whole resistance differed from SIESTA's by a median 0.9%, and by at most 19%.", "lab_check": "We found no usable measurement of the resistance of a boundary or fault in such a compound. On elemental metals' clean boundaries this method missed its lab check, as in earlier studies, since real polycrystals resisted up to several times as much. These energies haven't been compared with measurements.", "geometry": {"chosen": "At random, from the boundaries with unlike planes on the two sides that fit a small periodic cell, are turned by over 15° and lie over 10° from a symmetric one. Those angles are the ordered crystal's, and not its underlying fcc lattice's. Boundaries whose cell can't have both a centre of inversion and the crystal's composition were passed over. It stands for a general boundary, but isn't a draw from a real film's.", "lower grain": {"plane": "(0 0 -1)", "along_x": "[-1 -2 0]"}, "upper grain": {"plane": "(2 -1 0)", "along_x": "[-1 -2 0]"}, "disorientation_deg": 90, "that_smallest_equivalent_rotation's_axis_from_the_boundary's_normal_deg": 90, "largest_strain_of_either_grain_in_the_plane_percent": 0.05, "r²SCAN_lattice_constants_A": [3.825, 3.825, 8.561]}, "energy_J_m2": {"r²SCAN": 1.41, "PBEsol": 1.42, "RPBE": 1.27}, "resistance": {"r²SCAN": {"specific_resistance_fOhm_m2": 3.06, "conductance_per_fOhm_m2": 0.199, "perfect_crystal's_ballistic_conductance_per_fOhm_m2": {"lower grain": 0.495, "upper grain": 0.524}, "percent_of_channels_reflected": {"lower grain": 59.8, "upper grain": 62.1}, "percent_that_must_reflect_for_want_of_a_channel_at_the_same_wavevector_of_this_cell": {"lower grain": 12.0, "upper grain": 17.0}, "change_in_the_resistance_on_every_other_k_point_percent": 3.7}, "PBEsol": {"specific_resistance_fOhm_m2": 2.99, "conductance_per_fOhm_m2": 0.2019, "perfect_crystal's_ballistic_conductance_per_fOhm_m2": {"lower grain": 0.496, "upper grain": 0.522}, "percent_of_channels_reflected": {"lower grain": 59.3, "upper grain": 61.3}, "percent_that_must_reflect_for_want_of_a_channel_at_the_same_wavevector_of_this_cell": {"lower grain": 12.0, "upper grain": 17.0}, "change_in_the_resistance_on_every_other_k_point_percent": 4.3}, "LAK": {"specific_resistance_fOhm_m2": 3.04, "conductance_per_fOhm_m2": 0.2002, "perfect_crystal's_ballistic_conductance_per_fOhm_m2": {"lower grain": 0.497, "upper grain": 0.525}, "percent_of_channels_reflected": {"lower grain": 59.8, "upper grain": 61.9}, "percent_that_must_reflect_for_want_of_a_channel_at_the_same_wavevector_of_this_cell": {"lower grain": 12.0, "upper grain": 16.0}, "change_in_the_resistance_on_every_other_k_point_percent": 3.5}}, "its_range_across_methods_as_percent_of_their_mean": 2.5, "resistivity_that_one_such_boundary_across_a_line_every_10_nm_would_add_uOhm_cm": {"r²SCAN": 30.6, "PBEsol": 29.9, "LAK": 30.4}, "resistance_over_that_of_a_wall_that_scatters_every_electron_at_random": {"r²SCAN": 1.6, "PBEsol": 1.5, "LAK": 1.6}, "copper_by_the_same_methods": {"of": "the mean of six asymmetric high-angle grain boundaries", "specific_resistance_fOhm_m2": {"r²SCAN": 0.185, "PBEsol": 0.184, "LAK": 0.19}, "this_one's_over_that": {"r²SCAN": 17, "PBEsol": 16, "LAK": 16}}, "another_form_of_this_boundary": {"about": "In r²SCAN, the highest form on which one of the searches ended, as the relaxation's mesh ranked them.", "energy_J_m2": 1.47, "specific_resistance_fOhm_m2": 3.59}, "the_boundary": {"about": "In r²SCAN, against the perfect crystal with as many atoms. An atom is disturbed if its dozen or so nearest neighbours lie, as a root mean square, over 0.27 Å from their places on either side, where one of the wrong element counts as missing.", "repeat's_area_A2": 73.2, "excess_volume_A3_per_A2": 0.12, "disturbed_atoms_per_nm2": 36.9, "thickness_of_their_layer_A": 5.7, "change_in_pairs_within_3.35_A_per_nm2": {"Al–Al": -13.7, "Al–Ti": -4.1, "Ti–Ti": 1.4}, "shortest_distances_A": {"Al–Al": {"here": 2.44, "in_the_bulk": 2.7}, "Al–Ti": {"here": 2.6, "in_the_bulk": 2.7}, "Ti–Ti": {"here": 2.94, "in_the_bulk": 3.82}}, "roomiest_hole's_distance_to_its_atoms_A": {"here": 2.22, "in_the_bulk": 1.92}}, "structure": {"repeat_in_the_plane_A": [[8.5522, 0.0, 0.0], [0.0, 8.5568, 0.0]], "lower_crystal": {"fills_the_heights_below_A": -1.07, "vectors_A": [[-3.4209, 1.7114, 0.0], [-1.7104, -3.4227, 0.0], [2.5657, 0.8557, 4.2784]], "atoms_A": [["Ti", 2.993, -0.428, 2.139], ["Al", 2.993, -0.428, -2.139], ["Al", 1.283, 0.428, 0.0], ["Al", 2.138, -2.139, 0.0]]}, "atoms_between_A": [["Al", 2.138, 6.416, -0.003], ["Al", 4.707, 7.272, -0.003], ["Al", 7.264, 8.125, -0.002], ["Al", 2.99, 3.847, -0.001], ["Al", 8.123, 5.561, -0.001], ["Al", 0.43, 2.996, 0.001], ["Al", 5.563, 4.709, 0.001], ["Al", 1.288, 0.432, 0.002], ["Al", 6.414, 2.141, 0.003], ["Al", 3.846, 1.285, 0.003], ["Al", 3.841, 5.551, 2.084], ["Al", 0.433, 7.274, 2.087], ["Al", 5.565, 0.447, 2.097], ["Al", 7.267, 3.837, 2.112], ["Al", 2.139, 2.145, 2.132], ["Ti", 2.996, 8.139, 2.14], ["Ti", 1.282, 4.698, 2.14], ["Ti", 6.414, 6.418, 2.147], ["Ti", 8.134, 1.287, 2.151], ["Ti", 4.696, 2.992, 2.16], ["Al", 4.67, 7.289, 4.138], ["Al", 8.186, 5.518, 4.186], ["Al", 7.303, 8.215, 4.202], ["Al", 2.121, 6.374, 4.216], ["Al", 5.51, 4.619, 4.229], ["Al", 1.26, 0.45, 4.25], ["Al", 3.883, 1.345, 4.284], ["Al", 2.988, 3.841, 4.304], ["Al", 0.425, 2.978, 4.314], ["Al", 6.424, 2.146, 4.322], ["Al", 6.423, 6.426, 5.761], ["Al", 3.005, 8.091, 5.961], ["Al", 1.312, 4.706, 6.299], ["Al", 8.091, 1.254, 6.411], ["Ti", 0.396, 7.259, 6.472], ["Ti", 7.253, 3.975, 6.473], ["Ti", 3.922, 5.618, 6.488], ["Al", 4.711, 3.017, 6.552], ["Ti", 5.523, 0.318, 6.568], ["Ti", 2.14, 2.081, 6.606], ["Al", 6.383, 6.614, 8.19], ["Al", 2.366, 8.244, 8.346], ["Al", 6.452, 2.046, 8.358], ["Al", 2.773, 4.108, 8.478], ["Al", 0.203, 2.954, 8.488], ["Al", 8.529, 5.475, 8.561], ["Al", 4.012, 1.77, 8.933], ["Ti", 8.356, 8.536, 9.051], ["Al", 4.057, 6.381, 9.183], ["Ti", 5.887, 4.28, 9.745], ["Al", 5.749, 8.504, 9.932], ["Al", 1.721, 1.931, 10.145], ["Al", 1.59, 6.475, 10.218], ["Al", 7.551, 2.067, 10.809], ["Al", 7.484, 6.426, 10.825], ["Ti", 3.246, 8.45, 10.922], ["Al", 3.372, 4.207, 10.948], ["Ti", 0.722, 4.223, 11.469], ["Al", 4.973, 2.062, 11.611], ["Al", 4.982, 6.354, 11.69], ["Al", 0.678, 8.515, 11.734], ["Al", 6.719, 4.216, 12.432], ["Ti", 6.678, 8.506, 12.505], ["Al", 2.459, 2.082, 12.626], ["Al", 2.461, 6.341, 12.64], ["Al", 8.424, 6.344, 13.366], ["Al", 8.423, 2.104, 13.371], ["Ti", 4.174, 4.205, 13.422], ["Al", 4.146, 8.494, 13.429], ["Al", 5.854, 2.091, 14.203], ["Al", 1.577, 4.217, 14.222], ["Al", 5.862, 6.346, 14.229], ["Ti", 1.582, 8.497, 14.285], ["Ti", 7.565, 4.219, 15.073], ["Al", 7.563, 8.499, 15.076], ["Al", 3.309, 2.087, 15.141], ["Al", 3.31, 6.345, 15.156], ["Al", 0.73, 6.338, 15.952], ["Al", 5.01, 4.218, 15.955], ["Ti", 5.01, 8.497, 15.955], ["Al", 0.738, 2.099, 15.959]], "upper_crystal": {"fills_the_heights_above_A": 16.383, "vectors_A": [[8.5522, 0.0, 0.0], [0.0, 8.5568, 0.0], [-2.5657, -4.2784, 0.8557]], "atoms_A": [["Ti", 10.141, 8.497, 14.244], ["Al", 10.141, 4.218, 14.244], ["Al", 8.431, 6.358, 13.388], ["Al", 9.286, 6.358, 15.955]]}}, "run_times": ["r²SCAN relaxation of the bulk, in our DFT code (4 atoms): 11 s on one H100.", "search for the boundary's low forms, on the learned potentials NEP89, PET-MAD-XS and PET-MAD, 5 runs: 5,429 to 5,484 s each on 32 vCPUs (AMD EPYC, Intel Xeon).", "anneals by molecular dynamics, and relaxations with a learned potential, and not DFT, 3 runs (140 to 148 atoms): 371 to 528 s each on one shared H100.", "r²SCAN relaxation of a form of the boundary, in our DFT code, 16 runs (136 to 156 atoms): 10 to 15 s each on one H100.", "r²SCAN single points of the grains' perfect crystals, in our DFT code, 2 runs (4 atoms): 8 to 14 s each on one H100.", "r²SCAN single point of the bicrystal, in our DFT code, 2 runs (144 to 148 atoms): 30 to 36 s each on one H100.", "PBEsol relaxation of the bulk, in our DFT code (4 atoms): 91 s on 16 vCPUs (AMD EPYC).", "PBEsol single point of the bicrystal, in our DFT code (148 atoms): 18 s on one H100.", "PBEsol single points of the grains' perfect crystals, in our DFT code (4 atoms): 12 s on one H100.", "RPBE relaxation of the bulk, in our DFT code (4 atoms): 50 s on 16 vCPUs (Intel Xeon).", "RPBE single point of the bicrystal, in our DFT code (148 atoms): 19 s on one H100.", "RPBE single points of the grains' perfect crystals, in our DFT code (4 atoms): 12 s on one H100.", "r²SCAN transmission in our DFT code, 2 runs (221 to 223 atoms): 58 to 59 s each on one H100.", "PBEsol transmission in our DFT code (223 atoms): 54 s on one H100.", "LAK transmission in our DFT code (223 atoms): 103 s on one H100."]}